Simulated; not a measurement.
{"material": "amorphous Ga₀.₇Si₀.₃O₁.₆₅ on 4H-SiC", "family": "amorphous insulators on GaN and silicon carbide", "design": {"channel": "4H-SiC", "host": "Ga", "guest": "Si", "share": 0.3, "nitrogen": 0}, "what": "band alignment of amorphous Ga₀.₇Si₀.₃O₁.₆₅ on 4H-SiC(0001)", "method": "The line-up is the mean of 10 stacks in r²SCAN, and the insulator's edges are the median of 6 vibrating cells in dielectric-dependent PBE0. All were quenched with the learned potential PET-MAD. The channel's edges are HSE06's, with spin–orbit coupling. The code is our DFT code, but for the channel's lattice and spin–orbit shift and the permittivity, which are VASP's. The interfaces are abrupt, with no interlayer. A stack has a gap if r²SCAN gives it over 0.3 eV at its one k-point. The others are averaged in, and the barriers are unsound if they are the majority. The optical permittivity is from r²SCAN in VASP.", "check_against_measurements": {"summary": "Barriers for holes were compared with 18 photoemission values from three groups, mostly of simple oxides on GaN. A change of insulator within one group's values was 0.63 eV off, against 1.03 eV for predicting no change, but among the metal oxides alone it was hardly better than predicting no change. Barriers for electrons failed the same check (1.6 eV off, no better than no change), and oxynitrides, the interface's own dipole and the other properties are unchecked.", "properties": {"barrier for holes": {"bar": "missed, with an error in a change of 0.63 eV, where 0.5 was allowed and predicting no change gives 1.03", "least_change_taken_as_resolved": "0.65 eV"}}, "failed": {"barrier for electrons": "an error in a change of 1.63 eV, against a bar of 0.50 and 1.60 for predicting no change"}}, "known_limit": "Against 12 measured cases on GaN and SiC, ten of this method's conduction edges were within about 0.8 eV, as often high as low. MgO's was about 3 eV too low, and that of an oxide of Al and Ti 1.5 eV too high. So a change in the barrier for electrons between insulators was no better than predicting none.", "caveats": ["By our own rule, a cell is partly crystallised if its cations' strongest Bragg peak is over half a perfect crystal's. Glassy ones have 0.15 to 0.4 of it, and some lie between.", "The hybrid's gaps of these glasses can miss those of real films by about 2 eV either way. Silica's is 9.9 eV against a measured 8.9 (Afanas'ev and Stesmans, 2000), and MgO's barriers on GaN are 2.3 eV for holes and 0.1 for electrons, against a measured 1.2 and 2.8 (Supardan and colleagues, 2019)."], "percent_of_stacks_with_a_gap": 100.0, "channel_gap_ev": 3.137, "values": {"electron_barrier_ev": -0.042, "hole_barrier_ev": 2.938, "insulator_gap_ev": 6.033, "density_g_cm3": 3.774, "optical_permittivity": 2.767}, "standard_errors_of_sampling": {"electron_barrier_ev": 0.158, "hole_barrier_ev": 0.142, "insulator_gap_ev": 0.14, "density_g_cm3": 0.034, "optical_permittivity": 0.028}, "partly_crystallised_but_counted_with_the_rest": {"stacks": "0 of 10", "cells_of_the_glass": "0 of 6"}, "definitions": "The barrier for holes is the channel's valence edge less the insulator's, and that for electrons is the insulator's conduction edge less the channel's. By our own rule, the glass's valence edge passes over one filled level for every 20 anions, which in oxides usually puts it 0.2 to 0.7 eV under the highest, and with nitrogen can put it further. Its conduction edge passes over up to as many empty levels that are spread over fewer than ten atoms.", "run_times": ["r²SCAN and HSE06 on the channel's crystal in our DFT code (8 atoms): 8 s on 16 vCPUs (Intel Xeon).", "melt, quench and vibrations of the glass with PET-MAD, 6 runs (122 atoms): 1,129 to 1,487 s each on 4 vCPUs (Intel Xeon).", "r²SCAN relaxation of the glass in our DFT code, 6 runs (122 atoms): 143 to 1,063 s each on 16 vCPUs (AMD EPYC, Intel Xeon).", "levels of the glass in our DFT code, once with HSE06 and twice with dielectric-dependent PBE0, 6 runs (122 atoms): 358 to 1,308 s each on 16 vCPUs (AMD EPYC, Intel Xeon).", "melt and quench of the insulator on the channel with PET-MAD, 10 runs (294 atoms): 701 to 1,653 s each on 16 vCPUs (AMD EPYC, Intel Xeon).", "r²SCAN relaxation of the stack in our DFT code, 10 runs (390 atoms): 196 to 499 s each on 16 vCPUs (AMD EPYC, Intel Xeon)."]}